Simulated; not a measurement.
{"formula": "CdTh2N2Se2", "space_group": "P4_2/nmc", "property": "spin–orbit splittings at the band edges", "method": {"name": "r²SCAN with spin–orbit coupling", "program": "dft", "known_error": "In our tests on 11 semiconductors with no atom heavier than tellurium, r²SCAN's split-off energies were typically 5% under the measured ones (in Carrier and Wei, arXiv:cond-mat/0403409), while its gaps are usually too narrow, and its spin splittings have had only one test against measurement (Sakano et al., arXiv:1205.3005)."}, "notes": ["The bands, and so the gap, were made self-consistent with spin–orbit coupling, with no atom moved.", "The crystal has an inversion, which with time reversal keeps every level twofold, so no band's spins are split.", "The remaining notes are on the crystal's structure and ground state.", "The gap in r²SCAN is typically 20 to 30% too narrow, by our tests.", "With spin–orbit coupling a gap in r²SCAN is usually too narrow, so it needn't be nearer the real one than the gap without."], "structure": {"origin_choice": 2, "cell": {"a": 4.057, "c": 18.893}, "sites": [["Cd", "2a", 0.75, 0.25, 0.75], ["Th", "4d", 0.25, 0.25, 0.0616], ["N", "4c", 0.75, 0.25, 0.5008], ["Se", "4d", 0.25, 0.25, 0.3423]], "relaxed_in": "r²SCAN", "starting_structure": "a calculated one, made by putting other elements into a structure from the Materials Project or the Crystallography Open Database and relaxing it with the learned potential PET-OMat"}, "values": {"r²SCAN_gap_without_the_coupling_eV": 2.02, "r²SCAN_gap_with_the_coupling_eV": 1.89, "valence_top_at": "Γ", "conduction_bottom_at": "Γ", "valence_spin_splitting_meV": 0, "valence_spin_splitting_coefficient_α_eV_Å": 0, "conduction_spin_splitting_meV": 0, "conduction_spin_splitting_coefficient_α_eV_Å": 0}, "ground_state": {"method": "r²SCAN", "program": "dft", "energy_above_hull_meV_per_atom": 17, "magnetic_order": "none"}, "notes_on_the_results": {"notes": ["Without the coupling, neither edge is a threefold level that lies clear of the other bands, so no split-off energy is given."]}, "run_times": {"this_property": ["r²SCAN+SOC single point with band energies (14 atoms, 32 k-points, with a search for the band edges over many further k-points): 12 s on 16 vCPUs (Intel Xeon)."]}}